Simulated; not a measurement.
{"material": "AuIn₂ on Si(111)", "family": "metallic compounds on silicon and germanium", "design": {"semiconductor": "Si", "face": "(111)", "contact": "AuIn2"}, "name": "AuIn₂ on Si(111)", "semiconductor": "Si", "semiconductor_face": "(111)", "contact": "AuIn2", "contact_structure": "relaxed from COD 9009001", "contact_space_group": "Fm-3m", "spin": "none, so any magnetic order is left out", "terminating_element": null, "segregated_element": null, "method": "Periodic cells of alternating semiconductor and contact, each with two interfaces and its own orientation of the contact, which takes the strain. The learned potential PET-MAD chose each cell's endings and arrangement. Our DFT code then relaxed all but the semiconductor's middle in r²SCAN (PAW, 480 eV). A barrier joins r²SCAN's Fermi level to the bulk's HSE06 band edges through the electrostatic potential in that middle, with spin–orbit coupling in the valence edge. It and the interface energy are means of the cell's two interfaces. The interface energy is against the bulk semiconductor and the strained contact, whose strain energy is the learned potential's, at the chemical potentials given, which are in the middle of any range that is left free, and against the pure element for any added atoms. That with no reservoir has each cell at the potentials that favour it least, of those that the two crystals allow. A relaxation has settled once its forces are under 0.12 eV/Å and the next step promises under 0.03 eV, or once they are under 0.35 eV/Å and two steps have gained under 0.03 eV.", "check_against_measurements": {"summary": "This method failed its comparison with measurements on such contacts. Against published barriers of 12 compound contacts on Si and Ge, half of them sputtered nitrides and most with one reading, it was 0.30 eV off (root mean square). The difference between two contacts was 0.36 eV off, which is worse than the 0.26 eV of predicting none, and had the right sign in only 7 of 18 pairs that differ by 0.2 eV or more. Three of the nitrides, including the worst miss, had an amorphous layer at the interface, which the calculation lacks, but it fails without them too. SiGe and interface energies are unchecked. So these values are this method's, and aren't known to be a real contact's.", "properties": {}}, "notes": ["every interface is clean and at 0 K; the search lets the outer 3 to 4 Å of each crystal mix, which for a reactive metal can take up most or all of the contact, as that may be only 11 Å thick", "the search is short and can miss the lowest arrangement, and the barriers have no image lowering or band bending", "the k-mesh is shifted to leave out the zone's centre, so states at a band's very edge aren't sampled; a negative barrier means that the Fermi level lies in the band, and its size is rough", "VASP supplied the band edges' small steps from the k-mesh to the true extrema, and the spin–orbit shift"], "electron_barrier_eV": 0.68, "hole_barrier_eV": 0.44, "hse06_band_gap_eV": 1.12, "interface_energy_J_per_m2": 0.7, "interface_energy_with_no_reservoir_J_per_m2": 0.76, "values_are": "means over the cells", "cells_without_a_result": 0, "barrier_standard_error_eV": 0.1, "barrier_standard_error_is": "from the 0.14 eV by which such a contact's cells usually scatter", "chemical_potentials_against_the_elements_eV": {"Si": 0.0, "Au": -0.47, "In": -0.23}, "cells": [{"contact_face": "(100)", "contact_strains_percent": [1.4, -2.4], "area_angstrom2": 64.1, "formula": "Au12In28Si80", "electron_barrier_eV": 0.75, "hole_barrier_eV": 0.37, "interface_energy_J_per_m2": 0.75, "k_mesh": [4, 4, 1], "largest_force_eV_per_angstrom": 0.074, "relaxation_settled": true, "thickest_mixed_layer_angstrom": 0.0, "contact_atoms": 40, "contact_atoms_over_3.6_angstrom_from_the_semiconductors": 30, "structure_from_the_learned_potential": {"lattice_angstrom": [[0.0, 6.662, 0.0], [-9.616, -3.331, 0.0], [4.667, 2.354, 40.896]], "species": ["Au", "Au", "Au", "In", "In", "In", "In", "In", "Si", "Si", "Si", "Si", "Si", "Si", "Si", "Si", "Si", "Si", "Si", "Si", "Si", "Si", "Si", "Si", "Si", "Si", "Si", "Si", "Si", "Si", "Si", "Si", "Si", "Si", "Si", "Si", "Si", "Si", "Si", "Si", "Si", "Si", "Si", "Si", "Si", "Si", "Si", "Si", "Si", "Si", "Si", "Si", "Si", "Si", "Si", "Si", "Si", "Si", "Si", "Si", "Si", "Si", "Si", "Si", "Si", "Si", "Si", "Si", "Si", "Si", "Si", "Si", "Si", "Si", "Si", "Si", "Si", "Si", "Si", "Si", "Si", "Si", "Si", "Si", "Si", "Si", "Si", "Si", "In", "In", "In", "In", "In", "Au", "Au", "Au", "In", "In", "In", "In", "In", "In", "Au", "Au", "Au", "In", "In", "In", "In", "In", "In", "Au", "Au", "Au", "In", "In", "In", "In", "In", "In"], "cartesian_positions_angstrom": [[-3.713, 3.892, -15.537], [-0.316, 0.398, -15.551], [-6.806, 0.533, -15.419], [-4.298, 1.62, -14.033], [-2.342, -0.746, -14.029], [-7.816, 2.646, -13.984], [-8.717, -0.992, -13.982], [-5.566, -1.525, -13.913], [-9.566, -1.076, -11.458], [-1.928, 5.578, -11.445], [-3.896, 2.19, -11.439], [-7.689, 2.241, -11.392], [-5.723, -1.123, -11.333], [-1.932, 3.332, -10.722], [-9.617, 3.356, -10.643], [-7.664, 0.017, -10.606], [-5.766, 3.321, -10.562], [-3.82, 0.006, -10.557], [-1.916, 3.328, -8.317], [-0.002, 6.678, -8.27], [-7.685, 0.008, -8.244], [-5.762, 3.327, -8.217], [-3.835, 0.001, -8.216], [-0.004, 4.449, -7.481], [-1.914, 1.124, -7.463], [-7.692, -2.218, -7.462], [-3.826, 4.434, -7.463], [-5.763, 1.107, -7.446], [-7.693, -2.221, -5.104], [-3.846, 4.442, -5.104], [-5.77, 1.11, -5.104], [0.0, 4.442, -5.104], [-1.923, 1.11, -5.104], [-5.77, -1.11, -4.318], [-1.923, 5.552, -4.318], [-3.846, 2.221, -4.318], [-7.693, 2.221, -4.318], [0.0, 2.221, -4.318], [-5.77, -1.11, -1.963], [-1.923, 5.552, -1.963], [-3.846, 2.221, -1.963], [-7.693, 2.221, -1.963], [0.0, 2.221, -1.963], [-3.846, 0.0, -1.178], [0.0, 6.662, -1.178], [-1.923, 3.331, -1.178], [-5.77, 3.331, -1.178], [-7.693, 0.0, -1.178], [-3.846, 0.0, 1.178], [0.0, 6.662, 1.178], [-1.923, 3.331, 1.178], [-5.77, 3.331, 1.178], [-7.693, 0.0, 1.178], [-1.923, 1.11, 1.963], [-7.693, -2.221, 1.963], [0.0, 4.442, 1.963], [-3.846, 4.442, 1.963], [-5.77, 1.11, 1.963], [-1.923, 1.11, 4.318], [-7.693, -2.221, 4.318], [0.0, 4.442, 4.318], [-3.846, 4.442, 4.318], [-5.77, 1.11, 4.318], [0.0, 2.221, 5.104], [-5.77, -1.11, 5.104], [-7.693, 2.221, 5.104], [-1.923, 5.552, 5.104], [-3.846, 2.221, 5.104], [-9.624, -1.106, 7.445], [-7.693, 2.218, 7.461], [-1.942, 5.559, 7.462], [-3.856, 2.206, 7.462], [-5.765, -1.116, 7.48], [-1.937, 3.331, 8.214], [-9.623, 3.336, 8.215], [-7.702, -0.008, 8.241], [-5.768, 3.317, 8.266], [-3.852, 0.003, 8.316], [-1.951, 3.328, 10.556], [-9.621, -3.318, 10.56], [-7.722, -0.01, 10.6], [-5.773, 3.312, 10.638], [-3.841, 0.002, 10.721], [-0.047, 4.457, 11.329], [-7.699, -2.235, 11.384], [-1.877, 1.143, 11.433], [-3.845, 4.418, 11.44], [-5.822, 1.083, 11.451], [-0.205, 4.866, 13.908], [-6.683, 0.991, 13.978], [-7.582, 4.021, 13.977], [-3.433, 4.069, 14.027], [-1.468, 1.715, 14.03], [-8.6, -0.533, 15.42], [-5.464, 2.935, 15.55], [-2.066, -0.569, 15.527], [-3.766, 1.169, 16.872], [-0.509, 4.43, 17.191], [-7.005, -2.076, 17.198], [-6.977, 1.172, 17.175], [-3.787, 4.552, 17.135], [-0.539, 1.148, 17.14], [-8.565, 2.846, 18.829], [-5.347, -0.446, 18.8], [-2.216, 2.8, 18.719], [-3.768, 4.491, 20.407], [-0.553, 1.217, 20.448], [-6.978, 1.172, 20.494], [-6.967, -2.134, 20.484], [-3.759, 1.178, 20.396], [-0.567, 4.469, 20.449], [-8.517, -0.447, 22.18], [-5.385, 2.8, 22.091], [-2.166, -0.491, 22.072], [-3.756, 1.184, 23.714], [-0.584, 4.531, 23.757], [-6.944, -2.197, 23.758], [-6.96, 1.184, 24.01], [-3.732, 4.431, 23.691], [-0.608, 1.252, 23.708]]}, "structure_relaxed_in_r2scan": {"lattice_angstrom": [[0.0, 6.662, 0.0], [-9.616, -3.331, 0.0], [4.606, 2.425, 40.792]], "species": ["Au", "Au", "Au", "In", "In", "In", "In", "In", "Si", "Si", "Si", "Si", "Si", "Si", "Si", "Si", "Si", "Si", "Si", "Si", "Si", "Si", "Si", "Si", "Si", "Si", "Si", "Si", "Si", "Si", "Si", "Si", "Si", "Si", "Si", "Si", "Si", "Si", "Si", "Si", "Si", "Si", "Si", "Si", "Si", "Si", "Si", "Si", "Si", "Si", "Si", "Si", "Si", "Si", "Si", "Si", "Si", "Si", "Si", "Si", "Si", "Si", "Si", "Si", "Si", "Si", "Si", "Si", "Si", "Si", "Si", "Si", "Si", "Si", "Si", "Si", "Si", "Si", "Si", "Si", "Si", "Si", "Si", "Si", "Si", "Si", "Si", "Si", "In", "In", "In", "In", "In", "Au", "Au", "Au", "In", "In", "In", "In", "In", "In", "Au", "Au", "Au", "In", "In", "In", "In", "In", "In", "Au", "Au", "Au", "In", "In", "In", "In", "In", "In"], "cartesian_positions_angstrom": [[-3.614, 3.852, -15.495], [-0.289, 0.372, -15.493], [-6.827, 0.477, -15.401], [-4.433, 1.658, -13.996], [-2.305, -0.797, -13.998], [-7.74, 2.641, -13.955], [-8.768, -0.985, -13.948], [-5.526, -1.522, -13.916], [-9.58, -1.071, -11.424], [-1.94, 5.592, -11.406], [-3.914, 2.194, -11.415], [-7.712, 2.25, -11.356], [-5.739, -1.124, -11.323], [-1.947, 3.336, -10.73], [-9.631, 3.364, -10.624], [-7.675, 0.021, -10.605], [-5.786, 3.325, -10.559], [-3.838, 0.008, -10.554], [-1.922, 3.333, -8.322], [-0.006, 6.683, -8.257], [-7.682, 0.017, -8.242], [-5.767, 3.339, -8.21], [-3.84, 0.008, -8.21], [-0.007, 4.449, -7.486], [-1.918, 1.13, -7.465], [-7.696, -2.21, -7.462], [-3.828, 4.438, -7.466], [-5.765, 1.116, -7.448], [-7.693, -2.221, -5.104], [-3.846, 4.442, -5.104], [-5.77, 1.11, -5.104], [0.0, 4.442, -5.104], [-1.923, 1.11, -5.104], [-5.77, -1.11, -4.318], [-1.923, 5.552, -4.318], [-3.846, 2.221, -4.318], [-7.693, 2.221, -4.318], [0.0, 2.221, -4.318], [-5.77, -1.11, -1.963], [-1.923, 5.552, -1.963], [-3.846, 2.221, -1.963], [-7.693, 2.221, -1.963], [0.0, 2.221, -1.963], [-3.846, 0.0, -1.178], [0.0, 6.662, -1.178], [-1.923, 3.331, -1.178], [-5.77, 3.331, -1.178], [-7.693, 0.0, -1.178], [-3.846, 0.0, 1.178], [0.0, 6.662, 1.178], [-1.923, 3.331, 1.178], [-5.77, 3.331, 1.178], [-7.693, 0.0, 1.178], [-1.923, 1.11, 1.963], [-7.693, -2.221, 1.963], [0.0, 4.442, 1.963], [-3.846, 4.442, 1.963], [-5.77, 1.11, 1.963], [-1.923, 1.11, 4.318], [-7.693, -2.221, 4.318], [0.0, 4.442, 4.318], [-3.846, 4.442, 4.318], [-5.77, 1.11, 4.318], [0.0, 2.221, 5.104], [-5.77, -1.11, 5.104], [-7.693, 2.221, 5.104], [-1.923, 5.552, 5.104], [-3.846, 2.221, 5.104], [-9.62, -1.117, 7.45], [-7.689, 2.209, 7.464], [-1.94, 5.553, 7.468], [-3.851, 2.2, 7.466], [-5.761, -1.118, 7.487], [-1.929, 3.321, 8.216], [-9.618, 3.322, 8.218], [-7.703, -0.019, 8.247], [-5.763, 3.309, 8.262], [-3.845, -0.004, 8.326], [-1.93, 3.321, 10.564], [-9.598, -3.327, 10.57], [-7.708, -0.024, 10.613], [-5.755, 3.296, 10.632], [-3.822, -0.007, 10.737], [-0.027, 4.45, 11.336], [-7.671, -2.252, 11.373], [-1.855, 1.134, 11.428], [-3.828, 4.399, 11.417], [-5.805, 1.068, 11.438], [-0.241, 4.826, 13.938], [-6.622, 0.972, 13.966], [-7.636, 4.001, 13.977], [-3.471, 4.128, 14.015], [-1.313, 1.638, 14.018], [-8.55, -0.504, 15.434], [-5.464, 2.934, 15.519], [-2.143, -0.546, 15.527], [-3.765, 1.195, 16.984], [-0.524, 4.46, 17.159], [-7.021, -2.089, 17.18], [-6.959, 1.187, 17.158], [-3.804, 4.528, 17.133], [-0.573, 1.186, 17.12], [-8.59, 2.85, 18.786], [-5.34, -0.468, 18.801], [-2.188, 2.848, 18.737], [-3.755, 4.511, 20.422], [-0.575, 1.202, 20.439], [-6.977, 1.157, 20.458], [-6.989, -2.138, 20.421], [-3.767, 1.212, 20.384], [-0.547, 4.5, 20.402], [-8.553, -0.474, 22.11], [-5.406, 2.839, 22.038], [-2.148, -0.477, 22.052], [-3.785, 1.191, 23.672], [-0.561, 4.521, 23.718], [-6.939, -2.154, 23.702], [-6.995, 1.196, 23.858], [-3.737, 4.478, 23.65], [-0.62, 1.263, 23.675]]}}, {"contact_face": "(111)", "contact_strains_percent": [-4.4, -4.4], "area_angstrom2": 51.3, "formula": "Au12In24Si56", "electron_barrier_eV": 0.6, "hole_barrier_eV": 0.52, "interface_energy_J_per_m2": 0.65, "k_mesh": [4, 4, 1], "largest_force_eV_per_angstrom": 0.054, "relaxation_settled": true, "thickest_mixed_layer_angstrom": 0.0, "contact_atoms": 36, "contact_atoms_over_3.6_angstrom_from_the_semiconductors": 28, "structure_from_the_learned_potential": {"lattice_angstrom": [[7.693, 0.0, 0.0], [-3.846, 6.662, 0.0], [-1.932, -1.114, 38.867]], "species": ["In", "In", "In", "Au", "Au", "Au", "In", "In", "In", "Si", "Si", "Si", "Si", "Si", "Si", "Si", "Si", "Si", "Si", "Si", "Si", "Si", "Si", "Si", "Si", "Si", "Si", "Si", "Si", "Si", "Si", "Si", "Si", "Si", "Si", "Si", "Si", "Si", "Si", "Si", "Si", "Si", "Si", "Si", "Si", "Si", "Si", "Si", "Si", "Si", "Si", "Si", "Si", "Si", "Si", "Si", "Si", "Si", "Si", "Si", "Si", "Si", "Si", "Si", "Si", "In", "In", "In", "Au", "Au", "Au", "In", "In", "In", "In", "In", "In", "Au", "Au", "Au", "In", "In", "In", "In", "In", "In", "Au", "Au", "Au", "In", "In", "In"], "cartesian_positions_angstrom": [[2.284, 6.668, -12.738], [-1.132, 4.693, -12.735], [2.708, 1.973, -12.734], [0.007, 2.226, -12.083], [3.854, 4.442, -12.097], [0.007, 6.662, -10.9], [-2.874, 6.661, -10.705], [5.285, 2.492, -10.701], [1.449, 4.18, -10.702], [0.007, 6.664, -8.422], [5.746, 3.275, -8.224], [-3.777, 6.664, -8.227], [1.893, 3.386, -8.225], [-0.043, 4.471, -7.473], [1.974, 1.139, -7.473], [5.777, 1.057, -7.472], [3.85, 4.442, -7.453], [1.923, 1.11, -5.104], [0.0, 4.442, -5.104], [5.77, 1.11, -5.104], [3.846, 4.442, -5.104], [3.846, 2.221, -4.318], [1.923, 5.552, -4.318], [0.0, 2.221, -4.318], [-1.923, 5.552, -4.318], [3.846, 2.221, -1.963], [1.923, 5.552, -1.963], [0.0, 2.221, -1.963], [-1.923, 5.552, -1.963], [-1.923, 3.331, -1.178], [-3.846, 6.662, -1.178], [1.923, 3.331, -1.178], [0.0, 6.662, -1.178], [-1.923, 3.331, 1.178], [-3.846, 6.662, 1.178], [1.923, 3.331, 1.178], [0.0, 6.662, 1.178], [0.0, 4.442, 1.963], [1.923, 1.11, 1.963], [3.846, 4.442, 1.963], [5.77, 1.11, 1.963], [0.0, 4.442, 4.318], [1.923, 1.11, 4.318], [3.846, 4.442, 4.318], [5.77, 1.11, 4.318], [1.923, 5.552, 5.104], [3.846, 2.221, 5.104], [-1.923, 5.552, 5.104], [0.0, 2.221, 5.104], [3.854, 2.237, 7.457], [1.893, 5.552, 7.458], [0.002, 2.197, 7.458], [-1.93, 5.55, 7.48], [1.916, 3.328, 8.232], [3.833, 0.03, 8.261], [3.815, 6.638, 8.261], [-1.899, 3.318, 8.262], [1.912, 3.328, 10.585], [3.782, 6.626, 10.628], [3.835, 0.061, 10.628], [-1.879, 3.298, 10.628], [0.025, 4.499, 11.366], [3.869, 4.375, 11.368], [1.841, 1.108, 11.37], [5.759, 1.106, 11.581], [0.938, 1.116, 13.851], [4.301, 3.602, 13.854], [0.468, 5.263, 13.852], [5.748, 1.102, 14.052], [-1.94, 5.551, 15.237], [1.903, 3.323, 15.261], [3.48, 1.103, 15.887], [3.044, 5.798, 15.887], [-0.816, 3.076, 15.884], [1.914, 3.336, 17.973], [-1.932, 5.558, 17.961], [5.762, 1.11, 17.87], [3.183, 5.579, 18.982], [3.229, 1.117, 18.98], [-0.662, 3.31, 18.979], [0.657, 1.108, 20.094], [4.473, 3.36, 20.099], [0.612, 5.538, 20.097], [3.174, 5.564, 21.931], [3.22, 1.138, 21.931], [-0.643, 3.311, 21.931], [0.653, 1.092, 23.046], [4.496, 3.368, 23.056], [0.607, 5.556, 23.047], [1.913, 3.335, 24.056], [-1.927, 5.562, 24.155], [5.762, 1.116, 24.062]]}, "structure_relaxed_in_r2scan": {"lattice_angstrom": [[7.693, 0.0, 0.0], [-3.846, 6.662, 0.0], [-1.97, -0.993, 38.717]], "species": ["In", "In", "In", "Au", "Au", "Au", "In", "In", "In", "Si", "Si", "Si", "Si", "Si", "Si", "Si", "Si", "Si", "Si", "Si", "Si", "Si", "Si", "Si", "Si", "Si", "Si", "Si", "Si", "Si", "Si", "Si", "Si", "Si", "Si", "Si", "Si", "Si", "Si", "Si", "Si", "Si", "Si", "Si", "Si", "Si", "Si", "Si", "Si", "Si", "Si", "Si", "Si", "Si", "Si", "Si", "Si", "Si", "Si", "Si", "Si", "Si", "Si", "Si", "Si", "In", "In", "In", "Au", "Au", "Au", "In", "In", "In", "In", "In", "In", "Au", "Au", "Au", "In", "In", "In", "In", "In", "In", "Au", "Au", "Au", "In", "In", "In"], "cartesian_positions_angstrom": [[2.321, 6.703, -12.722], [-1.154, 4.667, -12.694], [2.725, 2.006, -12.745], [0.031, 2.244, -12.012], [3.843, 4.464, -12.044], [0.004, 6.698, -10.909], [-2.892, 6.649, -10.67], [5.288, 2.515, -10.684], [1.472, 4.171, -10.67], [0.006, 6.668, -8.408], [5.744, 3.293, -8.21], [-3.8, 6.658, -8.207], [1.89, 3.377, -8.196], [-0.044, 4.474, -7.477], [1.961, 1.128, -7.482], [5.766, 1.072, -7.478], [3.843, 4.443, -7.454], [1.923, 1.11, -5.104], [0.0, 4.442, -5.104], [5.77, 1.11, -5.104], [3.846, 4.442, -5.104], [3.846, 2.221, -4.318], [1.923, 5.552, -4.318], [0.0, 2.221, -4.318], [-1.923, 5.552, -4.318], [3.846, 2.221, -1.963], [1.923, 5.552, -1.963], [0.0, 2.221, -1.963], [-1.923, 5.552, -1.963], [-1.923, 3.331, -1.178], [-3.846, 6.662, -1.178], [1.923, 3.331, -1.178], [0.0, 6.662, -1.178], [-1.923, 3.331, 1.178], [-3.846, 6.662, 1.178], [1.923, 3.331, 1.178], [0.0, 6.662, 1.178], [0.0, 4.442, 1.963], [1.923, 1.11, 1.963], [3.846, 4.442, 1.963], [5.77, 1.11, 1.963], [0.0, 4.442, 4.318], [1.923, 1.11, 4.318], [3.846, 4.442, 4.318], [5.77, 1.11, 4.318], [1.923, 5.552, 5.104], [3.846, 2.221, 5.104], [-1.923, 5.552, 5.104], [0.0, 2.221, 5.104], [3.856, 2.234, 7.465], [1.897, 5.552, 7.465], [0.004, 2.198, 7.464], [-1.927, 5.55, 7.491], [1.917, 3.33, 8.237], [3.836, 0.028, 8.27], [3.815, 6.642, 8.27], [-1.901, 3.318, 8.267], [1.921, 3.323, 10.596], [3.798, 6.636, 10.649], [3.846, 0.041, 10.646], [-1.877, 3.291, 10.643], [0.027, 4.478, 11.371], [3.874, 4.383, 11.354], [1.867, 1.112, 11.369], [5.76, 1.101, 11.583], [0.973, 1.106, 13.846], [4.278, 3.599, 13.84], [0.478, 5.233, 13.861], [5.756, 1.07, 14.085], [-1.957, 5.51, 15.203], [1.918, 3.288, 15.244], [3.456, 1.046, 15.926], [3.04, 5.747, 15.931], [-0.783, 3.071, 15.898], [1.903, 3.337, 17.971], [-1.943, 5.567, 17.964], [5.759, 1.1, 17.849], [3.17, 5.612, 19.002], [3.262, 1.147, 18.979], [-0.678, 3.302, 18.955], [0.696, 1.141, 20.07], [4.487, 3.411, 20.083], [0.592, 5.544, 20.08], [3.128, 5.543, 21.875], [3.234, 1.142, 21.866], [-0.662, 3.276, 21.865], [0.658, 1.072, 22.938], [4.503, 3.385, 22.994], [0.559, 5.539, 22.97], [1.921, 3.352, 23.958], [-1.939, 5.596, 24.096], [5.768, 1.122, 23.959]]}}], "notes_on_the_results": {"notes": ["the search could add or remove atoms at the chemical potentials given, as if from a reservoir, and the interface energy includes what that gained; had the two crystals been their only source, with pure elements left over, the same cells would give 0.76 J/m², or less if those elements reacted in turn"]}, "run_times": ["structure search with the learned potential PET-MAD, 2 runs (92 to 120 atoms): 451 to 462 s each on 16 vCPUs (Intel Xeon).", "r²SCAN relaxation in our DFT code, 2 runs (92 to 120 atoms): 46 to 86 s each on 16 vCPUs (AMD EPYC).", "r²SCAN single point in our DFT code (120 atoms): 355 s on 16 vCPUs (AMD EPYC).", "r²SCAN single point in our DFT code (92 atoms): 89 s on 16 vCPUs (AMD EPYC)."]}